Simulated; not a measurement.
{"formula": "Pb3SnTe4", "space_group": "P4/mmm", "property": "thermal expansion", "method": {"name": "harmonic phonons by finite displacements in r²SCAN+rVV10", "program": "Our DFT code for the forces and phonopy 4.13 for the interpolation, with our own scripts for the force constants and sums", "known_error": "In our tests of r²SCAN, 11 of 136 crystals with a measured structure had an imaginary mode, and in 7 crystals whose lowest mode was at 20i to 73i cm⁻¹, VASP's lay within 9 cm⁻¹ of it."}, "notes": ["The vibrations are calculated without spin–orbit coupling, which can shift them with such heavy atoms.", "The remaining notes are on the crystal's structure and ground state.", "Without spin–orbit coupling, the gap in r²SCAN+rVV10 of a compound of Pb, Bi or Po can be far wider than the real one, as it is in PbTe and Bi₂Te₃.", "With spin–orbit coupling a gap in r²SCAN+rVV10 is usually too narrow, so it needn't be nearer the real one than the gap without."], "caution": "Some of these results are doubtful; see the notes after them.", "values": {"mean_linear_expansion_at_300_K_1e-6_per_K": null}, "structure": {"cell": {"a": 4.563, "c": 12.904}, "sites": [["Pb", "1a", 0, 0, 0], ["Pb", "2h", 0.5, 0.5, 0.2508], ["Sn", "1b", 0, 0, 0.5], ["Te", "1c", 0.5, 0.5, 0], ["Te", "1d", 0.5, 0.5, 0.5], ["Te", "2g", 0, 0, 0.2534]], "relaxed_in": "r²SCAN+rVV10", "starting_structure": "a calculated one from the Materials Project"}, "ground_state": {"method": "r²SCAN+rVV10", "program": "our DFT code", "energy_above_hull_meV_per_atom": 5, "magnetic_order": "none"}, "notes_on_the_results": {"notes": ["No expansion was calculated, since the quasi-harmonic approximation needs every phonon to be real.", "There are imaginary modes at 3 of the 8 wavevectors that were calculated. The lowest calculated mode is 37i cm⁻¹ at Γ. It has 58% of its kinetic energy on Sn and 40% on Te, and moves the atoms mostly perpendicular to c. Sn moves furthest. So the crystal would distort at 0 K, unless zero-point motion prevents it. Heat can make such a structure stable, which harmonic phonons can't show."]}, "run_times": {"this_property": ["Our DFT code, r²SCAN+rVV10 single point (8 atoms, 256 k-points): 20 s on 4 vCPUs (AMD EPYC).", "Our DFT code, r²SCAN+rVV10 single point, 40 runs: from 10 s (8 atoms, 256 k-points) to 2.5 min (32 atoms, 64 k-points) on 16 vCPUs, summing to 34 min.", "Our DFT code, r²SCAN DFPT permittivity and Born charges with their ground state (8 atoms, 128 k-points, 1,024-point k-mesh for the density and further k-points of its own for the field's response): 58 s on 16 vCPUs (AMD EPYC).", "phonopy, phonon spectrum and thermal properties from given force constants (8 atoms): 2 s on 4 vCPUs (Intel Xeon).", "phonopy, phonon density of states from given force constants (8 atoms): 1 s on 4 vCPUs (Intel Xeon).", "Together these used 9.4 vCPU-hours."]}}